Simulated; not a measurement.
{"formula": "UPdGa", "space_group": "P-62m", "property": "surface energy and work function", "of": {"face": "(1 1 -2 1)", "terminations": ["PdGa, with U at 0.45 Å beneath it as cut", "2 Pd, with 2 U at 0.20 Å beneath it as cut"]}, "method": {"name": "r²SCAN on a slab", "program": "dft", "known_error": "In our r²SCAN tests on four faces of Fe and Ni, work functions were 0.25 to 1.0 eV too low, and Fe's mean surface energy matched measurement; other magnets' are untested."}, "notes": ["The slab was started in the crystal's magnetic order, and no other was tried at the face.", "Its f electrons can settle in other orbitals than the crystal's, which isn't checked directly. In our tests that moved a metal's surface energy by about 0.1 J/m², and made an oxide's far too high.", "The surface stress is rough: in our test on one face of a metal, it went from 0.8 to 1.9 N/m with the mesh and the thickness.", "The moments are sizes, for each element's outermost atoms, however deep those lie. Each is within a sphere whose radius is about 0.4 of its atom's shortest bond, so a change in that bond at the face changes the value by that alone.", "The slab's two sides differ, so its energy and stress are their means, and any pair of numbers is in the order of the terminations.", "The slab is bare and stoichiometric. A learned potential (PET-OMat) chose its cut and starting positions, from which r²SCAN relaxed it, with its middle held. A reconstruction may have been missed, and no other thickness was tried.", "The values leave out spin–orbit coupling.", "The remaining notes are on the crystal's structure and ground state.", "A real form can lie above another if it is made at high pressure or temperature. DFT can also misrank two forms, as r²SCAN puts rutile above anatase, and hcp Co above bcc.", "A partly filled 5f shell has several states in r²SCAN, and a calculation can end in one that is up to 0.1 eV per atom above the lowest, with another gap and another ranking of the magnetic orders. In our tests, r²SCAN's volumes for metals with moments on uranium ran from 4% too small to 7% too large.", "DFT can miss strong correlation in the 5f bands of uranium, so the real states at the Fermi level may be quite different.", "r²SCAN can give a metal moments that are too large, or that the real one lacks, and can choose the wrong order."], "caution": "The crystal's structure or ground state is in some doubt; see the notes after the results.", "structure": {"cell": {"a": 7.096, "c": 4.112}, "sites": [["U", "3f", 0.4217, 0, 0], ["Pd", "1a", 0, 0, 0], ["Pd", "2d", "1/3", "2/3", 0.5], ["Ga", "3g", 0.7624, 0, 0.5]], "relaxed_in": "r²SCAN", "starting_structure": "a calculated one from the Materials Project", "slab": {"atoms": 36, "thickness_A": 10.7, "surface_cell": {"a": 8.2, "b": 8.2, "gamma": 83.0}}}, "values": {"mean_surface_energy_J_per_m2": 1.24, "work_function_eV": [3.79, 3.38], "mean_tensile_surface_stress_averaged_over_directions_N_per_m": 1.1, "outer_atoms_move_out_from_slab_middle_A": [{"Ga": -0.08, "Pd": -0.23}, {"Pd": -0.16}], "moment_within_spheres_of_topmost_atoms_μB": [{"U": 2.64}, {"U": 2.56}], "their_moment_within_spheres_in_the_crystal_μB": [{"U": 2.31}, {"U": 2.34}]}, "ground_state": {"method": "r²SCAN", "program": "dft", "energy_above_hull_meV_per_atom": 28, "magnetic_order": "antiferromagnetic"}, "notes_on_the_results": {"notes": ["The cut breaks 13.5 U–Ga (3.17 to 3.32 Å), 10.5 U–Pd (2.95 to 3.01 Å), 7.5 Pd–Ga (2.65 to 2.78 Å), 6.0 U–U (3.67 to 3.69 Å) and 3.0 Ga–Ga (2.93 Å) bonds per nm², for the two new faces together.", "The remaining notes are on the crystal's structure and ground state.", "The crystal lies 28 meV per atom above another structure of this formula, one from Alexandria in space group P6_3/mmc.", "The ground state's moments on uranium are the spins alone, without the orbital moments that spin–orbit coupling brings. The real moments on uranium, and their order, may be quite different, and in many such metals they vanish.", "In its magnetic order, a distortion shifts atoms by up to 0.03 Å, which is averaged out in the structure that is given."]}, "run_times": {"this_property": ["The learned potential PET-OMat, first guess at the structure, which DFT may not use (18 atoms): 13 s on 4 vCPUs (AMD EPYC).", "The learned potential PET-OMat, screening and relaxations of candidate slabs, 3 runs (at most 96 atoms): from 39 s (1 face) to 2.5 min (9 faces) on 16 vCPUs (AMD EPYC), summing to 4.9 min.", "r²SCAN relaxation in a fixed cell, 4 runs (spin-polarised, cell with vacuum): from 3.5 min (36 atoms, 25 k-points, 5 steps) to 22 min (36 atoms, 25 k-points, 20 steps) on 16 vCPUs (AMD EPYC), summing to 49 min.", "r²SCAN relaxation in a fixed cell (72 atoms, 15 k-points, spin-polarised, cell with vacuum, 8 steps): 31 min on 32 vCPUs (Intel Xeon).", "r²SCAN single point, 6 runs (spin-polarised): from 3.2 min (36 atoms, 49 k-points, cell with vacuum) to 15 min (18 atoms, 640 k-points) on 16 vCPUs, summing to 48 min.", "r²SCAN single point, 3 runs (spin-polarised): from 12 min (54 atoms, 40 k-points, cell with vacuum) to 68 min (36 atoms, 308 k-points) on 32 vCPUs (Intel Xeon), summing to 1.7 h.", "Together these used 98 vCPU-hours.", "These runs were for 5 cuts of its faces together."]}}